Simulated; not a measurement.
{"material": "amorphous SiO₂/largely crystalline HfO₂ with an oxide layer of 50% Sm and 50% Te", "family": "dipole layers between amorphous silica and largely crystalline hafnia", "design": {"dopant": "Sm", "codopant": "Te", "share": 50}, "added_cations_1e14_per_cm2": {"Sm": 3.63, "Te": 3.63}, "method": "Learned potentials made this structure. NEP89 quenched the two films, and PET-MAD relaxed them, and then, with every mass set to 25 u, melted the middle of the stack at 5000 K, held it at 3200 K for 4.5 ps, cooled it to 1400 K in 9 ps and then to 100 K, and relaxed it. r²SCAN in our DFT code at 500 eV (PAW, Γ point, dipole correction) then relaxed it for up to 12 steps, towards 0.12 eV/Å. Atoms tagged 0 stayed where the potentials put them, and those tagged 2 moved as one body. The undoped stacks' and crystalline oxides' values were calculated beforehand in our DFT code, with the same PAW files. A threshold shift is the vacuum step of a blank, which is the same stack with a layer of HfO₂, less this stack's. The learned potential is poor for open 4f shells, so it melted Y in place of Sm, and only the DFT relaxation tells the two apart. There Sm is trivalent, with its 4f electrons held in the core, so their levels are left out of the gap.", "check_against_measurements": "This method missed its check: for six elements, differences between mean shifts were 0.32 V off, where 0.25 was allowed and predicting no change gives 0.44. That supports a large change's direction, and not its size. The other quantities are unchecked. No measured shift was compared for Sm. No measured shift was compared for Te.", "limits": "There is no silicon channel, gate metal or fixed charge, and the layer was put at the interface by hand. The potentials have no explicit long-range electrostatics. PET-MAD's energies favour large dipoles more than r²SCAN's do, so it probably exaggerates differences between layers. The slab's free faces can set its gap. The melt's height is fixed by an assumed volume for each oxide, which the added thickness mostly repeats.", "note": "This is one small glass. Its step scatters from glass to glass by 0.6 to 1.2 V, depending on the layer, so only the mean of many is a prediction. A state's shares are as our DFT code divides it among the atoms, and another division would give other shares.", "caution": "Some of these results are doubtful; see the notes after them.", "zero_of_the_shifts": "The blank only adds HfO₂ to HfO₂, which should shift nothing, yet its vacuum step lies 0.26 ± 0.05 V from that of the stack with no layer, for an unknown cause. So the zero of these shifts is unsure by about that much, and those from the blank were mostly more negative than the measured ones.", "threshold_shift_of_all_cells_V": {"mean": -0.492, "standard_error": 0.078, "cells": 128, "mean_from_the_stack_with_no_layer": -0.228}, "r2SCAN": {"vacuum_step_hafnia_less_silica_eV": -0.13, "slab_gap_eV": 3.333, "highest_filled_state_shares": {"Si": 0.0, "O": 0.95, "Hf": 0.05, "Sm": 0.0, "Te": 0.01}, "lowest_empty_state_shares": {"Si": 0.0, "O": 0.43, "Hf": 0.1, "Sm": 0.04, "Te": 0.42}, "threshold_shift_V": -1.722, "largest_force_left_eV_per_angstrom": 0.086, "dopants": {"Sm": {"effective_coordination_number": 4.89, "oxygen_bond_angstrom": 2.281, "share_of_its_oxygens_on_Si": 0.25, "share_of_its_oxygens_on_Hf": 0.65}, "Te": {"effective_coordination_number": 2.99, "oxygen_bond_angstrom": 1.885, "share_of_its_oxygens_on_Si": 0.08, "share_of_its_oxygens_on_Hf": 0.67}}, "Si_O_Si_bridges": 44, "oxygens_on_one_Si": 8, "O_O_bonds": 0}, "structure_from_the_learned_potentials": {"cell_angstrom": [10.5, 10.5, 30.0], "elements": "Si Si Si O O O O O Si O O O O O O O O O Si O Si O O O Si O O O O O Si O Si O O Si Si O Si Si Si O O O Si O O O Si O O Si O Si Si O O O O O O O O Si O O O Si Si O Si Si Hf O O Hf Hf O Hf O O O O O O Hf O Hf O Hf Hf O O Hf Hf O O O O Hf O O Hf O O O O Hf Hf Hf O Hf O O O O O Hf O O O O O Hf O Hf Hf O Hf O O O Hf O Hf O O O O O Hf O O O Sm O O O O O Te O O O O O O O Te Sm O Sm Sm Te O Te", "tags": "1010001100100101101101001010101101011000111101100110110100011001010110001221222122211212222212121222111211211122111121211121212211112222212111211111111111111111111111", "positions_angstrom": [[5.248, 8.059, 11.712], [5.356, 6.507, 6.034], [5.588, 1.504, 9.352], [4.18, 5.397, 5.873], [1.628, 4.806, 5.801], [1.114, 8.47, 7.968], [4.602, 2.026, 10.533], [4.654, 4.844, 13.175], [8.049, 5.33, 6.245], [6.78, 2.412, 8.698], [8.816, 1.941, 13.7], [6.089, 2.103, 6.182], [2.906, 4.525, 8.097], [2.996, 3.082, 12.192], [0.042, 10.028, 6.169], [8.117, 3.133, 11.412], [3.825, 7.647, 12.356], [6.75, 5.894, 5.44], [2.86, 5.598, 9.342], [6.594, 7.33, 12.268], [1.043, 8.726, 6.375], [5.329, 7.989, 10.044], [2.514, 9.02, 5.816], [9.442, 9.755, 8.502], [0.539, 2.043, 9.536], [4.476, 9.098, 7.72], [5.419, 9.648, 12.151], [7.927, 3.803, 6.754], [2.479, 0.544, 11.57], [8.487, 1.21, 6.951], [9.234, 4.021, 10.716], [2.086, 2.414, 9.794], [0.017, 8.71, 9.125], [10.252, 4.601, 11.84], [3.513, 2.834, 6.16], [3.068, 1.977, 11.012], [7.627, 2.593, 12.857], [0.571, 7.324, 5.715], [4.574, 1.642, 6.533], [4.758, 7.742, 8.554], [5.744, 4.528, 14.325], [0.044, 1.146, 10.809], [6.45, 0.34, 10.092], [6.485, 1.486, 12.556], [0.358, 5.767, 6.154], [10.057, 3.292, 9.548], [0.82, 9.231, 10.435], [5.62, 6.753, 7.616], [9.351, 6.058, 8.68], [1.419, 5.782, 10.128], [8.621, 5.237, 9.869], [4.083, 9.208, 6.139], [3.818, 5.05, 10.574], [0.862, 5.778, 11.676], [9.804, 0.37, 7.373], [9.66, 7.418, 9.527], [4.896, 7.964, 5.414], [0.142, 5.61, 7.775], [4.504, 1.344, 8.138], [8.092, 9.95, 12.1], [2.158, 5.486, 12.627], [0.369, 1.413, 8.078], [4.37, 0.25, 5.715], [3.467, 4.644, 12.123], [9.456, 5.36, 5.419], [0.244, 7.145, 12.244], [3.315, 7.041, 8.72], [0.93, 10.471, 11.484], [6.652, 0.092, 11.704], [8.207, 6.273, 7.566], [3.06, 4.377, 6.474], [7.349, 2.369, 7.162], [6.697, 0.502, 17.582], [9.952, 5.199, 24.529], [6.455, 8.006, 24.585], [8.105, 10.293, 20.396], [1.205, 9.157, 24.154], [9.954, 10.449, 24.53], [8.203, 3.906, 24.158], [10.361, 8.516, 17.5], [1.204, 7.687, 22.763], [1.202, 5.163, 22.571], [2.952, 5.199, 24.525], [8.492, 6.556, 17.423], [6.514, 8.95, 20.678], [2.954, 1.323, 23.055], [5.483, 0.137, 15.976], [8.206, 9.156, 24.158], [6.451, 2.756, 24.586], [6.453, 1.32, 23.06], [1.203, 3.907, 24.153], [8.201, 2.436, 22.772], [6.168, 3.57, 20.569], [2.954, 6.573, 23.055], [4.548, 3.833, 17.447], [4.712, 10.412, 22.572], [3.845, 6.556, 16.403], [2.955, 8.009, 24.58], [4.709, 5.163, 22.573], [4.704, 3.907, 24.156], [3.752, 3.575, 19.437], [1.992, 9.329, 19.661], [0.535, 8.092, 19.309], [8.204, 7.686, 22.769], [5.616, 2.232, 18.078], [6.247, 5.96, 14.97], [8.203, 5.16, 22.575], [8.63, 8.598, 16.628], [9.494, 0.25, 14.421], [1.122, 0.52, 20.342], [4.706, 7.687, 22.767], [9.951, 1.321, 23.058], [2.955, 5.979, 20.924], [0.359, 0.994, 15.458], [3.183, 1.533, 16.475], [10.081, 3.862, 20.462], [8.203, 10.411, 22.576], [4.874, 1.978, 20.085], [6.453, 5.197, 24.532], [9.931, 9.463, 20.238], [9.007, 8.625, 14.627], [6.644, 1.228, 21.008], [1.202, 10.412, 22.571], [8.273, 2.946, 20.346], [9.957, 8.008, 24.581], [4.812, 5.161, 20.424], [4.707, 9.157, 24.156], [1.201, 2.436, 22.764], [1.022, 5.181, 20.467], [4.628, 7.774, 19.09], [5.461, 5.321, 18.391], [10.348, 6.706, 20.767], [6.455, 6.57, 23.059], [4.704, 2.438, 22.766], [9.953, 6.572, 23.057], [6.454, 10.447, 24.534], [2.955, 10.45, 24.524], [2.622, 4.136, 16.819], [2.952, 2.759, 24.579], [7.673, 9.313, 18.43], [1.84, 5.946, 16.71], [3.03, 1.26, 20.895], [9.954, 2.758, 24.583], [1.347, 6.252, 18.644], [8.619, 7.938, 12.54], [0.951, 1.568, 18.772], [0.449, 9.954, 12.944], [5.069, 0.075, 19.105], [6.422, 8.006, 16.667], [1.308, 6.879, 15.137], [5.142, 7.498, 15.399], [0.011, 4.523, 16.81], [8.024, 1.361, 18.958], [7.051, 3.863, 13.669], [8.223, 0.09, 16.179], [5.216, 3.646, 15.546], [3.094, 9.517, 14.898], [6.345, 6.327, 20.9], [8.618, 4.731, 16.927], [2.001, 8.069, 13.532], [8.208, 4.13, 18.624], [6.719, 7.199, 18.964], [1.195, 2.334, 16.879], [3.96, 0.687, 15.005], [9.644, 1.33, 20.978], [4.591, 9.141, 20.363]]}, "structure_after_r2SCAN": {"cell_angstrom": [10.5, 10.5, 30.0], "elements": "Si Si Si O O O O O Si O O O O O O O O O Si O Si O O O Si O O O O O Si O Si O O Si Si O Si Si Si O O O Si O O O Si O O Si O Si Si O O O O O O O O Si O O O Si Si O Si Si Hf O O Hf Hf O Hf O O O O O O Hf O Hf O Hf Hf O O Hf Hf O O O O Hf O O Hf O O O O Hf Hf Hf O Hf O O O O O Hf O O O O O Hf O Hf Hf O Hf O O O Hf O Hf O O O O O Hf O O O Sm O O O O O Te O O O O O O O Te Sm O Sm Sm Te O Te", "tags": "1010001100100101101101001010101101011000111101100110110100011001010110001221222122211212222212121222111211211122111121211121212211112222212111211111111111111111111111", "positions_angstrom": [[5.343, 7.999, 11.669], [5.356, 6.507, 6.034], [5.632, 1.447, 9.317], [4.18, 5.397, 5.873], [1.628, 4.806, 5.801], [1.114, 8.47, 7.968], [4.742, 1.978, 10.552], [4.79, 4.716, 13.099], [8.049, 5.33, 6.245], [6.78, 2.412, 8.698], [8.94, 1.866, 13.656], [6.089, 2.103, 6.182], [2.906, 4.525, 8.097], [3.057, 3.004, 12.122], [0.042, 10.028, 6.169], [8.416, 2.898, 11.239], [3.952, 7.574, 12.343], [6.75, 5.894, 5.44], [2.914, 5.579, 9.342], [6.663, 7.219, 12.185], [1.043, 8.726, 6.375], [5.374, 7.975, 10.011], [2.514, 9.02, 5.816], [9.442, 9.755, 8.502], [0.705, 2.042, 9.503], [4.476, 9.098, 7.72], [5.57, 9.586, 12.105], [7.927, 3.803, 6.754], [2.639, 0.446, 11.489], [8.487, 1.21, 6.951], [9.413, 3.99, 10.676], [2.285, 2.283, 9.678], [0.017, 8.71, 9.125], [10.285, 4.663, 11.869], [3.513, 2.834, 6.16], [3.196, 1.893, 10.961], [7.832, 2.495, 12.697], [0.571, 7.324, 5.715], [4.574, 1.642, 6.533], [4.758, 7.742, 8.554], [6.009, 4.442, 14.124], [0.22, 1.172, 10.793], [6.49, 0.233, 9.961], [6.662, 1.411, 12.409], [0.358, 5.767, 6.154], [10.394, 3.406, 9.554], [0.869, 9.224, 10.38], [5.62, 6.753, 7.616], [9.351, 6.058, 8.68], [1.485, 5.723, 10.123], [8.683, 5.159, 9.84], [4.083, 9.208, 6.139], [3.906, 5.004, 10.528], [1.001, 5.737, 11.686], [9.804, 0.37, 7.373], [9.655, 7.414, 9.546], [4.896, 7.964, 5.414], [0.142, 5.61, 7.775], [4.504, 1.344, 8.138], [8.238, 9.874, 11.871], [2.282, 5.371, 12.611], [0.369, 1.413, 8.078], [4.37, 0.25, 5.715], [3.581, 4.553, 12.074], [9.456, 5.36, 5.419], [0.481, 7.151, 12.178], [3.315, 7.041, 8.72], [1.07, 10.445, 11.422], [6.786, 0.011, 11.567], [8.207, 6.273, 7.566], [3.06, 4.377, 6.474], [7.349, 2.369, 7.162], [7.049, 0.167, 17.368], [10.323, 4.81, 24.256], [6.826, 7.617, 24.311], [8.509, 9.952, 20.139], [1.576, 8.768, 23.88], [10.325, 10.06, 24.257], [8.574, 3.517, 23.885], [10.777, 8.204, 17.315], [1.575, 7.298, 22.49], [1.573, 4.773, 22.298], [3.324, 4.81, 24.252], [8.842, 6.264, 16.954], [6.906, 8.578, 20.41], [3.325, 0.934, 22.782], [5.936, 0.014, 15.618], [8.577, 8.767, 23.885], [6.822, 2.367, 24.312], [6.824, 0.931, 22.787], [1.574, 3.518, 23.88], [8.572, 2.046, 22.498], [6.511, 3.206, 20.3], [3.326, 6.184, 22.782], [4.878, 3.417, 17.177], [5.083, 10.023, 22.299], [4.095, 6.753, 15.993], [3.326, 7.62, 24.307], [5.08, 4.774, 22.3], [5.075, 3.518, 23.882], [4.087, 3.178, 19.161], [2.39, 8.968, 19.425], [0.926, 7.743, 19.126], [8.575, 7.297, 22.496], [6.014, 1.877, 17.853], [6.474, 5.862, 14.792], [8.574, 4.77, 22.302], [9.06, 8.328, 16.424], [9.7, 0.165, 14.306], [1.506, 0.154, 20.105], [5.077, 7.298, 22.494], [10.322, 0.932, 22.785], [3.32, 5.614, 20.661], [0.688, 0.838, 15.211], [3.72, 1.519, 16.278], [10.442, 3.5, 20.142], [8.574, 10.021, 22.302], [5.239, 1.601, 19.842], [6.824, 4.808, 24.259], [10.325, 9.093, 20.052], [9.33, 8.51, 14.416], [7.023, 0.863, 20.726], [1.573, 10.023, 22.298], [8.627, 2.618, 20.074], [10.328, 7.619, 24.308], [5.15, 4.792, 20.135], [5.078, 8.768, 23.883], [1.572, 2.047, 22.491], [1.39, 4.809, 20.204], [5.015, 7.408, 18.807], [5.724, 4.969, 18.081], [10.694, 6.313, 20.518], [6.826, 6.181, 22.786], [5.075, 2.048, 22.492], [10.324, 6.182, 22.784], [6.825, 10.058, 24.261], [3.326, 10.06, 24.25], [3.052, 4.045, 16.476], [3.323, 2.37, 24.306], [8.135, 8.999, 18.211], [2.312, 5.847, 16.518], [3.404, 0.889, 20.636], [10.325, 2.369, 24.309], [1.746, 5.933, 18.44], [8.784, 7.809, 12.33], [1.37, 1.201, 18.54], [0.606, 9.912, 12.854], [5.44, -0.303, 18.844], [6.786, 7.939, 16.419], [1.389, 6.621, 15.053], [5.546, 7.522, 15.086], [0.355, 4.234, 16.682], [8.409, 1.062, 18.686], [7.275, 3.884, 13.301], [8.612, -0.133, 16.035], [5.672, 3.431, 15.31], [3.444, 9.546, 14.82], [6.682, 5.939, 20.641], [8.994, 4.403, 16.672], [2.141, 8.055, 13.614], [8.501, 3.993, 18.411], [7.162, 6.784, 18.682], [1.564, 2.168, 16.68], [4.398, 0.643, 14.762], [10.012, 0.976, 20.699], [4.999, 8.746, 20.093]]}, "notes_on_the_results": {"known_limit": "Where our DFT code holds a lanthanide's 4f shell in the core, it uses pslibrary's PAW files with an added f projector. That projector was set by agreement with VASP, so a repeat in VASP isn't wholly independent. "}, "run_times": ["melt and quench of 2 cells with the learned potential PET-MAD, 64 runs (166 atoms): 2,149 to 7,914 s each on 4 vCPUs (AMD EPYC, Intel Xeon).", "r²SCAN relaxation in our DFT code, 128 runs (166 atoms): 129 to 959 s each on 16 vCPUs (AMD EPYC, Intel Xeon).", "HSE06 single point in our DFT code, 4 runs (166 atoms): 522 to 1,186 s each on 16 vCPUs (AMD EPYC, Intel Xeon)."]}